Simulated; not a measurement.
{"formula": "SrYNi10", "space_group": "Pmmm", "property": "plasma frequency and Fermi velocity", "method": {"name": "r²SCAN", "program": "The DFT code and BoltzTraP2 26.3.1", "known_error": "In our tests on 28 metals, its plasma frequencies missed the measured ones by 13% in the median and were mostly too high, most of all in the magnets Fe and FeSn, at 1.7 and 2.6 times the measured."}, "notes": ["BoltzTraP2 interpolated the bands from 3920 irreducible k-points. The sums over the Fermi surface are at 300 K, without spin–orbit coupling. The plasma frequency is Drude's, unscreened. All electrons are taken to have one mean free path λ, which isn't calculated. Correlations that make electrons heavier are left out.", "These are the figures of the magnetic order that is given, and can change much with that order.", "The remaining notes are on the crystal's structure and ground state.", "r²SCAN can give a metal moments that are too large, or that the real one lacks, and can choose the wrong order."], "values": {"plasma_frequency_eV": 3.89, "rms_fermi_velocity_1e5_m_per_s": 3.22, "resistivity_times_mean_free_path_1e-16_ohm_m2": 12.6, "lowest_plasma_frequency_eV": 3.61, "highest_plasma_frequency_eV": 4.25, "resistivity_times_mean_free_path_along_best_axis_1e-16_ohm_m2": 10.1, "resistivity_times_mean_free_path_along_worst_axis_1e-16_ohm_m2": 14.9, "spin_polarisation_of_current_percent": 15}, "structure": {"cell": {"a": 3.903, "b": 4.928, "c": 8.542}, "sites": [["Sr", "1a", 0, 0, 0], ["Y", "1g", 0, 0.5, 0.5], ["Ni", "1d", 0.5, 0, 0.5], ["Ni", "1f", 0.5, 0.5, 0], ["Ni", "2q", 0, 0, 0.3396], ["Ni", "2r", 0, 0.5, 0.1744], ["Ni", "4v", 0.5, 0.255, 0.258]], "relaxed_in": "r²SCAN", "starting_structure": "a calculated one, made by putting other elements into a structure from the Materials Project or the Crystallography Open Database and relaxing it with the learned potential PET-OMat"}, "ground_state": {"method": "r²SCAN", "program": "dft", "energy_above_hull_meV_per_atom": 21, "magnetic_order": "ferromagnetic"}, "notes_on_the_results": {"notes": ["The plasma frequency is 4.25 eV along a, 3.76 along b and 3.61 along c, with a root mean square of 3.89.", "The resistivity times λ is 10.1 × 10⁻¹⁶ Ω m² along a, 13.7 along b and 14.9 along c, with a harmonic mean of 12.6.", "The mean plasma frequency is 2.95 eV for the majority spin and 2.53 eV for the minority spin, which add in squares. In these sums the two spins have 0.15 and 0.62 states per eV and atom, with root-mean-square velocities of 5.58 and 2.33 × 10⁵ m/s. With one relaxation time, the current's spin polarisation is 15%, in favour of the majority spin."]}, "run_times": {"this_property": ["r²SCAN single point with band energies, 23 runs (12 atoms, 504 k-points, spin-polarised): from 27 s (bands at 224 k-points) to 52 s (bands at 320 k-points) on 16 vCPUs (AMD EPYC), summing to 15 min.", "BoltzTraP2, band interpolation and Boltzmann transport, 4 runs (12 atoms, 22 bands): from 8 s (224 irreducible k-points) to 17 s (1,428 irreducible k-points) on 4 vCPUs (AMD EPYC), summing to 46 s.", "BoltzTraP2, band interpolation and Boltzmann transport (12 atoms, 22 bands, 3,920 irreducible k-points): 2.1 min on 32 vCPUs (AMD EPYC).", "Together these used 5.2 vCPU-hours."]}}